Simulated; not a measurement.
{"material": "amorphous SrTiO₃", "defect": "Cl in place of O", "method": "These results are calculated by density functional theory, in the hybrid HSE06 unless a key names another functional. The film is modelled by 6 periodic cells, with no surface, which were chosen from 8 for a low energy and a wide gap. First the learned potential PET-MAD-S 1.6 quenched them from the melt at about 60 K/ps, with springs to keep hot anions from pairing. r²SCAN then aged each by keeping whichever of over 100 local disturbances lowered it, and r²SCAN+rVV10 relaxed it to zero stress. Plain r²SCAN then relaxed its atoms once more. Each site is a random O atom of a cell. The film only relaxes about the defect, and isn't melted or annealed with it, so an impurity that was there during growth may be bonded otherwise. Our plane-wave PAW DFT code relaxed each charge at fixed volume and spin, first in r²SCAN (500 eV) from distorted starts and from the neighbouring charges' structures, and then in HSE06 (450 eV) from the best of those, at Γ. Spin–orbit coupling and zero-point motion are left out. Charged cells have Kumagai and Oba's correction, and vertical levels that of Gake et al., both in our own code, with the film's dielectric constants from perturbation theory in r²SCAN, at Γ in one to three of its cells.", "known_error": "In our tests, mostly on vacancies, H and main-group guests in oxides and nitrides, a site's thermodynamic level in HSE06 moved by 0.05 eV in VASP at the same structures (root mean square), by 0.2 in a cell four times as large, and by 0.2 with 60% more starts, which moved a mean of six sites by 0.1. Most hardly moved, and a few by 1 eV or more. Those starts moved HSE06's vertical levels by 0.4 eV, and formation energies in both HSE06 and r²SCAN by 0.2, apart from two sites in Si₃N₄. Where we compared them, HSE06's gaps of such cells lay from about 1.5 eV under measured ones (SiO₂ and AlN) to about 1 over (Nb₂O₅), so whether a level near an edge is in a real film's gap isn't settled.", "check_against_measurements": "In HSE06, eleven vertical levels in amorphous oxides were 0.9 eV from measured absorption, photoemission and detrapping energies (root mean square), which misses our bar of 0.6, though an absorption also has the attraction that these leave out. The error in a change was 1.2 eV, against 2.1 for predicting none. HSE06's thermodynamic levels in two silicate glasses failed against redox potentials in melts: under 80% of pairs were in order, and changes were worse than predicting none. A melt compensates each charge and these cells don't, and the errors follow the defect's charge, by about 1 eV for each unit.", "definitions": "A level is the Fermi level at which two relaxed charges are equal in energy, whatever barrier lies between them. A vertical level keeps the atoms of its first charge, and has no attraction between electron and hole. Each method's edges are its own highest filled and lowest empty levels of the same cell with nothing added. They can be tail states, and they and the film's own traps can lie on the miscoordinated atoms that a fast quench leaves. U is the level at which a charge gains an electron less that at which it loses one. It is given only at sites where every carrier is on or beside the defect, so its mean needn't be the difference of the mean levels. A carrier counts as spread if under about half of it lies in a sphere of 15 atoms' volume. So small a cell can't hold a shallow, hydrogen-like state. A state with no unpaired electron is spin-restricted. Each method has its own state of each charge, which is the lowest that it found, except that one with a spread carrier has to be 0.7 eV lower to count, and one with a carrier trapped elsewhere 0.5 eV. Charges that weren't tried can be lower, as the film itself can trap further carriers. A bond is any contact within 0.45 Å of the covalent radii's sum that no third atom bridges at over 80°. Formation energies have the Fermi level at the method's own valence edge, and exchange atoms with Cl₂ molecules and O₂ molecules. They leave out what the glass itself gained, where undoing the defect shows a gain. An atom's spin or share is that in its Voronoi cell.", "charges_tried": ["+1", "0", "−1"], "site": "4 of 6", "place_angstrom": [5.12, 4.59, 7.12], "bonds_of_the_O_that_was_there_in_r2scan": "Ti at 1.88, Ti at 2.12, Sr at 2.48, Sr at 2.61, Sr at 2.66 Å", "the_host_cells_atoms_by_number_of_bonds_in_r2scan": {"O": {"2": 1, "3": 5, "4": 33, "5": 22, "6": 2}, "Sr": {"6": 5, "7": 6, "8": 7, "9": 2, "11": 1}, "Ti": {"5": 8, "6": 13}}, "structure_before_relaxing_made_from_the_r2scan_host": {"lattice_angstrom": [[11.623, 0.086, 0.203], [0.08, 11.155, -0.234], [0.199, -0.234, 11.164]], "positions_angstrom": {"O1": [11.11, 8.14, 3.81], "O2": [3.4, 0.65, 3.55], "O3": [3.21, 3.46, 8.65], "O4": [3.97, 2.57, 1.75], "O5": [3.68, 6.94, 3.27], "O6": [11.49, 10.85, 5.06], "O7": [1.55, 6.43, 5.13], "O8": [6.95, 2.61, 6.33], "O9": [7.47, 6.14, 0.04], "O10": [7.49, 2.05, 10.64], "O11": [10.13, 10.28, 2.56], "O12": [7.24, 10.14, 2.81], "O13": [3.81, 10.5, 0.5], "O14": [6.5, 9.75, 10.36], "O15": [1.1, 6.54, 2.18], "O16": [7.29, 4.49, 8.95], "O17": [10.37, 5.46, 4.07], "O18": [10.84, 2.61, 5.48], "O19": [9.62, 5.87, 9.47], "O20": [6.92, 5.01, 4.86], "O21": [10.44, 7.16, 7.26], "O22": [8.85, 0.82, 4.83], "O23": [1.67, 3.46, 6.58], "O24": [8.97, 4.5, 6.59], "O25": [1.11, 10.82, 2.01], "O26": [4.11, 9.79, 8.97], "O27": [4.5, 1.27, 10.24], "O28": [3.69, 7.41, 7.59], "O29": [6.47, 0.23, 7.85], "O30": [5.44, 8.29, 1.17], "O31": [1.37, 2.44, 2.83], "O32": [5.07, 9.1, 5.41], "O33": [5.28, 3.84, 10.75], "O34": [1.53, -1.08, 10.09], "O35": [9.07, 6.86, 1.97], "O36": [2.56, 4.17, 11.43], "O37": [2.23, 0.94, 8.79], "O38": [6.06, 7.23, 9.67], "O39": [6.73, 4.07, 1.74], "O40": [2.04, 1.56, 0.28], "O41": [11.88, 12.34, 7.32], "O42": [1.95, 9.81, 7.21], "O43": [1.0, 7.49, 8.68], "O44": [10.41, 7.88, -0.2], "O45": [7.34, 1.69, 2.69], "O46": [6.11, 0.27, 5.12], "O47": [1.86, 9.1, 3.93], "O48": [3.98, 2.0, 6.27], "O49": [0.36, 3.55, 9.21], "O50": [10.92, 9.75, 8.68], "O51": [8.57, 8.22, 9.12], "O52": [8.54, 11.24, 0.61], "O53": [9.89, 2.08, 2.1], "O54": [6.88, 7.75, 4.09], "O55": [3.34, 7.62, 10.31], "O56": [10.95, 5.43, 1.13], "O57": [10.36, 1.29, 10.52], "O58": [9.04, 1.12, 7.44], "O59": [7.16, 6.52, 7.28], "O60": [9.22, 3.81, 11.27], "O61": [7.91, 9.56, 5.97], "O62": [3.8, 4.24, 4.76], "Sr63": [2.61, 4.55, 2.73], "Sr64": [7.93, 8.8, 0.78], "Sr65": [4.36, 5.59, 9.25], "Sr66": [5.87, 0.79, 0.88], "Sr67": [6.24, 6.29, 2.4], "Sr68": [6.28, 8.84, 7.84], "Sr69": [0.44, 8.44, 6.09], "Sr70": [8.75, 7.08, 5.44], "Sr71": [4.78, 6.62, 5.5], "Sr72": [5.73, 2.47, 8.61], "Sr73": [0.3, 2.85, 11.68], "Sr74": [4.07, -0.26, 6.91], "Sr75": [9.58, 3.28, 8.81], "Sr76": [4.07, 9.48, 2.87], "Sr77": [11.09, 10.5, 0.31], "Sr78": [11.42, 5.0, 6.3], "Sr79": [5.34, 2.36, 4.06], "Sr80": [8.9, 3.42, 4.0], "Sr81": [13.21, 1.59, 5.3], "Sr82": [8.6, 10.82, 9.1], "Sr83": [1.09, 6.52, -0.32], "Ti84": [5.09, 8.64, 10.75], "Ti85": [7.66, 6.33, 9.13], "Ti86": [6.98, 4.16, 0.04], "Ti87": [10.41, 7.78, 8.99], "Ti88": [8.44, 0.3, 2.99], "Ti89": [7.17, 4.59, 6.58], "Ti90": [0.86, 10.81, 8.22], "Ti91": [10.32, 1.08, 6.12], "Ti92": [1.6, 2.68, 8.3], "Ti93": [11.67, 9.97, 3.46], "Ti94": [2.65, 8.35, 8.69], "Ti95": [6.72, 9.48, 4.64], "Ti96": [7.35, 0.8, 6.34], "Ti97": [3.55, 3.05, 0.04], "Ti98": [3.61, 3.7, 6.47], "Ti99": [8.92, 1.93, 0.59], "Ti100": [10.75, 6.55, 2.76], "Ti101": [1.93, 7.31, 3.64], "Ti102": [9.43, 5.97, 0.23], "Ti103": [2.33, 1.12, 2.14], "Ti104": [3.28, 11.07, 10.12], "Cl105": [5.12, 4.59, 7.12]}}, "gap_in_hse06_ev": 4.8, "gap_in_r2scan_ev": 3.43, "levels": [{"charges": "+1/0", "above_valence_edge_in_hse06_ev": 3.76, "below_conduction_edge_in_hse06_ev": 1.04, "above_valence_edge_in_r2scan_ev": 3.14, "notes_on_hse06": ["Here a carrier lies mainly on the film's atoms beyond the defect's first neighbours at charge 0, in a trap that the film has anyway or that the defect made."]}, {"charges": "0/−1", "above_valence_edge_in_hse06_ev": 4.25, "below_conduction_edge_in_hse06_ev": 0.55, "above_valence_edge_in_r2scan_ev": 3.44, "notes_on_hse06": ["Here a carrier lies mainly on the film's atoms beyond the defect's first neighbours at charge 0 and −1, in a trap that the film has anyway or that the defect made."]}], "states_in_hse06": [{"charge": "+1", "unpaired_electrons": 0, "lowest_of_the_charges_tried_at_fermi_levels": "below 3.76 eV", "formation_energy_in_hse06_ev": -0.31, "formation_energy_in_r2scan_ev": 0.49, "correction_included_in_hse06_ev": 0.16, "bonds_of_the_added_Cl": "Ti at 2.41, Sr at 2.85, Ti at 2.95, Sr at 3.01, Sr at 3.10 Å", "unpaired_electrons_tried_in_either_method": [0], "starts": {"HSE06": 1, "r²SCAN": 10}, "largest_force_ev_per_angstrom": 0.026, "relaxed_positions_of_atoms_that_moved_over_0.15_angstrom": {"O1": [11.24, 7.97, 3.64], "O2": [3.11, 0.39, 4.02], "O3": [2.75, 3.73, 8.82], "O4": [3.9, 2.31, 2.25], "O5": [3.54, 6.96, 3.16], "O6": [11.25, 10.76, 5.09], "O7": [1.57, 6.37, 4.93], "O8": [6.91, 2.79, 6.33], "O9": [7.22, 5.52, 0.53], "O10": [7.85, 1.75, 10.22], "O11": [10.02, 10.13, 2.6], "O12": [7.15, 10.56, 2.55], "O13": [3.95, 10.39, 0.5], "O14": [6.62, 9.63, 10.29], "O15": [1.19, 6.61, 1.82], "O16": [7.63, 4.58, 8.31], "O17": [11.1, 4.99, 3.47], "O18": [10.66, 2.56, 5.48], "O19": [9.41, 5.92, 9.77], "O20": [6.12, 5.25, 5.07], "O21": [10.79, 7.04, 7.29], "O22": [8.67, 1.01, 4.51], "O23": [1.36, 3.48, 6.75], "O24": [8.87, 5.0, 5.57], "O25": [1.06, 10.68, 2.15], "O26": [4.19, 9.87, 9.13], "O28": [3.43, 8.24, 7.23], "O29": [6.22, 0.34, 7.77], "O30": [5.46, 8.1, 1.07], "O31": [1.25, 2.31, 3.16], "O32": [5.3, 8.97, 4.83], "O33": [5.58, 3.28, 11.43], "O34": [1.65, -1.18, 9.96], "O35": [9.16, 6.65, 1.88], "O36": [2.83, 4.02, 11.76], "O37": [1.89, 1.16, 9.29], "O38": [6.39, 7.11, 9.56], "O39": [6.78, 4.13, 2.77], "O40": [2.15, 1.38, 0.65], "O41": [11.66, 12.65, 7.62], "O42": [1.76, 10.59, 6.91], "O43": [1.16, 7.55, 8.78], "O44": [10.36, 8.38, -0.41], "O45": [7.59, 1.96, 1.85], "O46": [5.97, 0.47, 5.02], "O48": [3.79, 2.07, 6.7], "O49": [0.1, 3.68, 9.5], "O50": [11.0, 9.78, 8.47], "O51": [8.73, 8.22, 8.58], "O52": [8.71, 11.04, 0.41], "O53": [10.04, 1.6, 2.04], "O54": [7.73, 8.26, 3.76], "O55": [3.63, 7.5, 10.2], "O56": [11.0, 5.43, 0.77], "O57": [10.64, 1.16, 10.47], "O58": [8.9, 1.08, 7.26], "O59": [7.29, 6.73, 6.99], "O60": [9.22, 3.49, 11.73], "O61": [7.81, 9.97, 5.91], "O62": [3.49, 4.29, 5.18], "Sr63": [2.29, 4.49, 3.09], "Sr64": [8.08, 8.73, 0.96], "Sr65": [5.06, 5.66, 10.93], "Sr66": [5.99, 0.63, 0.76], "Sr67": [6.48, 6.47, 2.96], "Sr68": [6.12, 8.84, 7.71], "Sr69": [0.98, 8.36, 6.34], "Sr70": [9.07, 7.78, 5.72], "Sr71": [4.19, 6.68, 5.51], "Sr72": [5.88, 2.55, 8.8], "Sr73": [0.29, 2.71, 11.89], "Sr74": [4.02, -0.35, 6.39], "Sr75": [9.55, 3.04, 8.74], "Sr76": [4.0, 9.38, 2.76], "Sr77": [11.25, 10.46, 0.34], "Sr78": [11.33, 5.05, 5.98], "Sr79": [5.29, 2.78, 4.38], "Sr80": [9.15, 3.43, 3.66], "Sr81": [12.98, 1.48, 5.72], "Sr82": [8.61, 10.66, 8.89], "Sr83": [1.26, 5.95, -0.8], "Ti85": [7.82, 6.44, 8.76], "Ti86": [7.05, 3.72, 1.11], "Ti87": [10.57, 7.98, 8.96], "Ti88": [8.72, 0.36, 2.69], "Ti89": [7.29, 4.84, 6.34], "Ti90": [0.73, 11.08, 8.23], "Ti91": [9.98, 1.01, 5.82], "Ti92": [1.25, 2.77, 8.56], "Ti94": [2.74, 8.45, 8.9], "Ti95": [6.88, 9.73, 4.34], "Ti96": [7.12, 0.9, 6.34], "Ti97": [3.6, 2.77, 0.53], "Ti98": [3.21, 3.7, 6.86], "Ti99": [8.98, 1.68, 0.32], "Ti100": [10.97, 6.39, 2.42], "Ti101": [1.78, 7.34, 3.45], "Ti102": [9.19, 5.59, 0.32], "Ti103": [2.28, 1.04, 2.57], "Cl105": [4.8, 5.21, 7.88]}}, {"charge": "0", "unpaired_electrons": 1, "carriers": "some trapped elsewhere in the film", "lowest_of_the_charges_tried_at_fermi_levels": "above 3.76 eV and below 4.25 eV", "formation_energy_in_hse06_ev": 3.45, "formation_energy_in_r2scan_ev": 3.63, "bonds_of_the_added_Cl": "Ti at 2.42, Sr at 2.85, Ti at 2.96, Sr at 3.03, Sr at 3.09 Å", "atoms_with_most_spin": [{"atom": "Ti88", "spin": 0.77, "from_the_added_atom_angstrom": 8.1, "bonds": "O at 1.96, O at 1.98, O at 2.02, O at 2.07, O at 2.12, O at 2.13 Å"}], "other_minima": [{"uncorrected_energy_over_this_in_hse06_ev": 0.71, "unpaired_electrons": 1, "carriers": "on or beside the defect"}, {"uncorrected_energy_over_this_in_hse06_ev": 1.06, "unpaired_electrons": 1, "carriers": "on or beside the defect"}], "unpaired_electrons_tried_in_either_method": [1], "starts": {"HSE06": 4, "r²SCAN": 22}, "largest_force_ev_per_angstrom": 0.023, "relaxed_positions_of_atoms_that_moved_over_0.15_angstrom": {"O1": [11.25, 7.94, 3.72], "O2": [3.12, 0.4, 4.02], "O3": [2.79, 3.72, 8.82], "O4": [3.9, 2.32, 2.24], "O5": [3.56, 6.94, 3.15], "O6": [11.24, 10.76, 5.1], "O7": [1.59, 6.36, 4.94], "O8": [6.89, 2.8, 6.33], "O9": [7.21, 5.54, 0.54], "O10": [7.83, 1.76, 10.25], "O11": [10.08, 10.08, 2.6], "O12": [7.02, 10.53, 2.54], "O13": [3.94, 10.39, 0.49], "O14": [6.6, 9.63, 10.28], "O15": [1.18, 6.65, 1.82], "O16": [7.63, 4.58, 8.31], "O17": [11.11, 4.99, 3.48], "O18": [10.68, 2.55, 5.48], "O19": [9.41, 5.91, 9.78], "O20": [6.12, 5.27, 5.08], "O21": [10.78, 7.05, 7.29], "O22": [8.62, 1.02, 4.61], "O23": [1.38, 3.49, 6.75], "O24": [8.87, 4.99, 5.55], "O25": [1.09, 10.68, 2.16], "O26": [4.18, 9.89, 9.12], "O28": [3.45, 8.26, 7.22], "O29": [6.25, 0.33, 7.78], "O30": [5.44, 8.08, 1.05], "O31": [1.26, 2.31, 3.17], "O32": [5.29, 8.97, 4.84], "O33": [5.57, 3.31, 11.42], "O34": [1.64, -1.18, 9.97], "O35": [9.16, 6.66, 1.91], "O36": [2.82, 4.04, 11.76], "O37": [1.89, 1.17, 9.31], "O38": [6.39, 7.1, 9.55], "O39": [6.77, 4.15, 2.76], "O40": [2.15, 1.39, 0.65], "O41": [11.68, 12.68, 7.63], "O42": [1.75, 10.59, 6.93], "O43": [1.18, 7.56, 8.74], "O44": [10.44, 8.34, -0.41], "O45": [7.54, 1.98, 1.84], "O46": [5.96, 0.47, 5.05], "O48": [3.79, 2.06, 6.7], "O49": [0.12, 3.71, 9.5], "O50": [10.99, 9.79, 8.47], "O51": [8.73, 8.23, 8.63], "O52": [8.7, 10.99, 0.37], "O53": [10.06, 1.63, 2.02], "O54": [7.71, 8.26, 3.74], "O55": [3.62, 7.51, 10.18], "O56": [11.0, 5.43, 0.8], "O57": [10.62, 1.16, 10.46], "O58": [8.91, 1.09, 7.3], "O59": [7.33, 6.74, 6.99], "O60": [9.21, 3.51, 11.73], "O61": [7.81, 9.95, 5.9], "O62": [3.51, 4.27, 5.17], "Sr63": [2.29, 4.48, 3.11], "Sr64": [8.06, 8.74, 0.99], "Sr65": [5.06, 5.67, 10.92], "Sr66": [5.97, 0.64, 0.73], "Sr67": [6.46, 6.47, 2.95], "Sr68": [6.15, 8.85, 7.7], "Sr69": [0.97, 8.38, 6.32], "Sr70": [9.08, 7.78, 5.67], "Sr71": [4.19, 6.68, 5.51], "Sr72": [5.9, 2.55, 8.8], "Sr73": [0.29, 2.71, 11.88], "Sr74": [4.03, -0.36, 6.4], "Sr75": [9.55, 3.03, 8.82], "Sr76": [4.01, 9.39, 2.76], "Sr77": [11.25, 10.46, 0.36], "Sr78": [11.32, 5.04, 5.99], "Sr79": [5.31, 2.77, 4.36], "Sr80": [9.16, 3.37, 3.66], "Sr81": [12.97, 1.47, 5.72], "Sr82": [8.61, 10.68, 8.91], "Sr83": [1.23, 6.0, -0.77], "Ti85": [7.82, 6.43, 8.76], "Ti86": [7.04, 3.72, 1.1], "Ti87": [10.57, 7.99, 8.96], "Ti88": [8.64, 0.35, 2.66], "Ti89": [7.3, 4.84, 6.34], "Ti90": [0.72, 11.09, 8.25], "Ti91": [9.96, 1.01, 5.83], "Ti92": [1.26, 2.79, 8.56], "Ti93": [11.61, 9.85, 3.54], "Ti94": [2.74, 8.46, 8.88], "Ti95": [6.87, 9.74, 4.32], "Ti96": [7.14, 0.91, 6.34], "Ti97": [3.59, 2.79, 0.53], "Ti98": [3.23, 3.69, 6.85], "Ti99": [8.99, 1.64, 0.38], "Ti100": [10.97, 6.4, 2.45], "Ti101": [1.79, 7.34, 3.47], "Ti102": [9.19, 5.59, 0.34], "Ti103": [2.27, 1.03, 2.58], "Cl105": [4.8, 5.21, 7.88]}}, {"charge": "−1", "unpaired_electrons": 2, "carriers": "some trapped elsewhere in the film", "lowest_of_the_charges_tried_at_fermi_levels": "above 4.25 eV", "formation_energy_in_hse06_ev": 7.69, "formation_energy_in_r2scan_ev": 7.07, "correction_included_in_hse06_ev": 0.09, "bonds_of_the_added_Cl": "Ti at 2.42, Sr at 2.84, Ti at 2.95, Sr at 3.02, Sr at 3.14 Å", "atoms_with_most_spin": [{"atom": "Ti88", "spin": 0.79, "from_the_added_atom_angstrom": 8.0, "bonds": "O at 1.95, O at 1.97, O at 2.03, O at 2.08, O at 2.13, O at 2.15 Å"}, {"atom": "Ti86", "spin": 0.75, "from_the_added_atom_angstrom": 5.2, "bonds": "O at 1.80, O at 2.03, O at 2.04, O at 2.06, O at 2.17, O at 2.31 Å"}], "other_minima": [{"uncorrected_energy_over_this_in_hse06_ev": 0.59, "unpaired_electrons": 0}], "unpaired_electrons_tried_in_either_method": [0, 2], "starts": {"HSE06": 2, "r²SCAN": 41}, "largest_force_ev_per_angstrom": 0.049, "relaxed_positions_of_atoms_that_moved_over_0.15_angstrom": {"O1": [11.22, 7.93, 3.72], "O2": [3.13, 0.36, 4.0], "O3": [2.78, 3.68, 8.79], "O4": [3.93, 2.26, 2.18], "O5": [3.53, 6.94, 3.16], "O6": [11.21, 10.74, 5.12], "O7": [1.58, 6.33, 4.94], "O8": [6.87, 2.8, 6.34], "O9": [7.22, 5.61, 0.36], "O10": [7.71, 1.86, 10.44], "O11": [10.04, 10.07, 2.6], "O12": [6.94, 10.4, 2.58], "O13": [3.9, 10.37, 0.51], "O15": [1.16, 6.68, 1.83], "O16": [7.62, 4.57, 8.34], "O17": [11.11, 4.97, 3.44], "O18": [10.68, 2.54, 5.48], "O19": [9.45, 5.97, 9.73], "O20": [6.15, 5.24, 5.04], "O21": [10.77, 7.01, 7.3], "O22": [8.62, 1.01, 4.67], "O23": [1.38, 3.47, 6.71], "O24": [8.87, 4.95, 5.57], "O25": [1.05, 10.66, 2.2], "O26": [4.15, 9.84, 9.13], "O27": [4.35, 1.29, 10.28], "O28": [3.39, 8.2, 7.23], "O29": [6.23, 0.33, 7.81], "O30": [5.42, 8.08, 1.04], "O31": [1.29, 2.29, 3.18], "O32": [5.27, 8.96, 4.9], "O33": [5.43, 3.37, 11.32], "O34": [1.6, -1.2, 9.95], "O35": [9.12, 6.63, 1.91], "O36": [2.69, 3.98, 11.79], "O37": [1.83, 1.15, 9.31], "O38": [6.33, 7.14, 9.51], "O39": [6.9, 4.1, 2.66], "O40": [2.1, 1.33, 0.65], "O41": [11.65, 12.65, 7.59], "O42": [1.74, 10.56, 6.93], "O43": [1.12, 7.54, 8.78], "O44": [10.33, 8.42, -0.41], "O45": [7.58, 1.82, 2.0], "O46": [5.95, 0.47, 5.06], "O47": [1.82, 9.03, 4.06], "O48": [3.74, 2.02, 6.7], "O49": [0.12, 3.69, 9.47], "O50": [10.97, 9.76, 8.42], "O51": [8.69, 8.24, 8.58], "O52": [8.67, 10.98, 0.4], "O53": [10.12, 1.64, 2.01], "O54": [7.7, 8.2, 3.85], "O55": [3.57, 7.48, 10.2], "O56": [11.0, 5.5, 0.76], "O57": [10.51, 1.09, 10.41], "O58": [8.88, 1.12, 7.36], "O59": [7.3, 6.71, 7.0], "O60": [9.32, 3.5, 11.64], "O61": [7.8, 9.98, 5.93], "O62": [3.55, 4.23, 5.13], "Sr63": [2.27, 4.48, 3.11], "Sr64": [8.03, 8.73, 0.96], "Sr65": [5.07, 5.69, 10.94], "Sr66": [5.93, 0.65, 0.82], "Sr67": [6.6, 6.38, 2.91], "Sr68": [6.15, 8.87, 7.71], "Sr69": [0.95, 8.34, 6.34], "Sr70": [9.07, 7.81, 5.77], "Sr71": [4.21, 6.67, 5.49], "Sr72": [5.85, 2.54, 8.83], "Sr73": [0.3, 2.75, 11.86], "Sr74": [4.01, -0.37, 6.4], "Sr75": [9.53, 3.02, 8.89], "Sr76": [4.04, 9.35, 2.77], "Sr77": [11.24, 10.49, 0.39], "Sr78": [11.3, 5.01, 5.97], "Sr79": [5.4, 2.78, 4.26], "Sr80": [9.15, 3.34, 3.63], "Sr81": [12.97, 1.44, 5.69], "Sr82": [8.61, 10.7, 8.99], "Sr83": [1.25, 5.97, -0.77], "Ti85": [7.79, 6.42, 8.78], "Ti86": [7.11, 3.66, 0.93], "Ti87": [10.52, 7.95, 8.98], "Ti88": [8.59, 0.31, 2.71], "Ti89": [7.29, 4.81, 6.34], "Ti90": [0.68, 11.05, 8.23], "Ti91": [9.96, 1.02, 5.9], "Ti92": [1.25, 2.76, 8.53], "Ti93": [11.58, 9.84, 3.56], "Ti94": [2.71, 8.43, 8.9], "Ti95": [6.85, 9.69, 4.35], "Ti96": [7.12, 0.89, 6.36], "Ti97": [3.59, 2.8, 0.48], "Ti98": [3.22, 3.66, 6.81], "Ti99": [9.0, 1.64, 0.48], "Ti100": [10.95, 6.39, 2.42], "Ti101": [1.77, 7.33, 3.48], "Ti102": [9.14, 5.59, 0.3], "Ti103": [2.28, 1.01, 2.56], "Cl105": [4.78, 5.19, 7.85]}}]}